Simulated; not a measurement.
{"formula": "CaNiSi2", "space_group": "Cmcm", "property": "relaxed structure and formation energy", "method": {"name": "r²SCAN", "program": "dft", "known_error": "On alloys and other crystals with few anions or none in our tests, it missed measured formation enthalpies by 0.05 eV per atom and volumes by 1.5% on average."}, "notes": ["A learned potential took the relaxation's first steps, and DFT finished it. No distortion of lower symmetry was looked for, except any that an order of spins or orbitals brings, so the crystal may be unstable against one.", "The hull is built from a list of measured and predicted phases of these elements, in the same method. Most of those were relaxed by a learned potential and then loosely by DFT, which in a few left the potential's cell as it was.", "In our tests the cohesive energies of 22 transition metals missed by 0.4 eV per atom on average, and a compound carries its elements' errors in proportion.", "The states at the Fermi level are averaged over about 0.1 eV.", "A label such as Si1 counts that element's sites, in the structure's order.", "The formation energy is relative to fcc Ca, ferromagnetic fcc Ni and diamond Si.", "Our list of phases has no other structure of this formula, so none was compared."], "structure": {"cell": {"a": 4.083, "b": 16.765, "c": 3.896}, "sites": [["Ca", "4c", 0, 0.1078, 0.25], ["Ni", "4c", 0, 0.3224, 0.25], ["Si", "4c", 0, 0.459, 0.25], ["Si", "4c", 0, 0.7507, 0.25]], "relaxed_in": "r²SCAN", "before_relaxation": {"source": "a calculated one from the Materials Cloud three-dimensional crystals database, as copied in the data set Massive Atomic Diversity", "space_group": "Cmcm", "cell": {"a": 4.04, "b": 16.699, "c": 3.884}, "sites": [["Ca", "4c", 0, 0.1078, 0.25], ["Ni", "4c", 0, 0.3227, 0.25], ["Si", "4c", 0, 0.4589, 0.25], ["Si", "4c", 0, 0.7508, 0.25]]}}, "values": {"formation_energy_eV_per_atom": -0.613, "energy_above_hull_meV_per_atom": 0, "cohesive_energy_eV_per_atom": 4.63, "band_gap_eV": 0.0, "states_at_fermi_level_per_eV_per_atom": 0.39, "unenhanced_sommerfeld_coefficient_mJ_per_K2_per_mol_of_atoms": 0.92, "density_g_per_cm3": 3.86, "volume_Å3_per_atom": 16.67, "magnetic_order": "none", "dimensions_of_bonding": 3, "is_polar": false, "nearest_neighbours_Å": {"Ni–Si": 2.29, "Ca–Si": 3.04}, "neighbours": {"Ca": "10 Si at 3.04 to 3.22 Å and 4 Ni at 3.06 Å", "Ni": "5 Si (1 at 2.29, 2 at 2.30 and 2 at 2.37 Å) and 4 Ca at 3.06 Å", "Si1": "1 Ni at 2.29 Å, 2 Si at 2.38 Å and 6 Ca (4 at 3.04 and 2 at 3.22 Å)", "Si2": "4 Ni (2 at 2.30 and 2 at 2.37 Å), 4 Si at 2.82 Å and 4 Ca (2 at 3.07 and 2 at 3.15 Å)"}, "shortest_distances_of_other_pairs_Å": {"Ni–Ni": 3.72, "Ca–Ca": 3.9}, "lowest_mixture_of_other_formulas": [{"formula": "Ca4Ni5Si10", "space_group": "Immm", "share_of_atoms": 0.528, "formation_energy_eV_per_atom": -0.585, "structure_is_from": "our own calculations"}, {"formula": "Ca2NiSi3", "space_group": "Fmmm", "share_of_atoms": 0.333, "formation_energy_eV_per_atom": -0.604, "structure_is_from": "Alexandria"}, {"formula": "CaNi2Si2", "space_group": "I4/mmm", "share_of_atoms": 0.139, "formation_energy_eV_per_atom": -0.653, "structure_is_from": "the Materials Project"}], "energy_above_that_mixture_meV_per_atom": -12}, "notes_on_the_results": {"notes": ["The relaxed crystal is itself among the listed phases, one built by analogy with a form of CaNiGe₂.", "No lower state came from starting with parallel or opposed spins."]}, "run_times": {"relaxation_and_ground_state": ["r²SCAN single point, 10 runs (8 atoms): from 6 s (336 k-points, light settings) to 47 s (280 k-points, spin-polarised, light settings) on 4 vCPUs, summing to 3.4 min.", "r²SCAN single point, 4 runs (16 atoms, spin-polarised, light settings): from 13 s (140 k-points) to 42 s (192 k-points) on 16 vCPUs, summing to 1.7 min.", "r²SCAN relaxation (8 atoms, 270 k-points, 8 steps): 24 s on 16 vCPUs (AMD EPYC).", "r²SCAN single point with band energies (8 atoms, 320 k-points, bands at 286 k-points): 8 s on 16 vCPUs (AMD EPYC).", "Together these used 49 vCPU-minutes."]}}